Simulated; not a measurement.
{"what": "Decomposition of PtF5 in the gas", "formula": "PtF5", "about": "The first step by which one uncharged molecule falls into two, in the gas, which competes with atomic layer deposition. Routes of several steps, chains of radicals, reactions between molecules and those on surfaces weren't searched, and any of them can be far faster. The molecule is a precursor, a co-reactant or a possible by-product of a cycle that deposits a conductor, and may never have been made. Formulas show which atoms are joined, and no multiple bonds.", "method": {"program": "The DFT code, in Gaussian basis sets, with all electrons and scalar relativity (X2C), but for the values that are marked as in plane waves.", "search": "The learned potential OrbMol-v2 searched each species' shapes, conformers and spins. It also ranked the breaking of every bond outside a ring, and the usual eliminations, in which an atom or group moves through a ring of up to six to another that then leaves. It sought the saddles of up to six with low products. DFT followed the loss of each ligand from a metal, and what the potential found likeliest of the rest. Retro-ene steps, those that break two bonds of a ring, and most within one alkyl group weren't searched.", "structures": "The lowest few forms of each low spin, and the saddles, were relaxed in PBE0-D3(BJ), which also gave the harmonic vibrations. That used x2c-TZVPPall on C and H, and the energies' basis on other atoms.", "energies": "Single points on those structures, each with a search for lower electronic states, in x2c-TZVPPall (quadruple zeta from K on) with added diffuse functions, and with no counterpoise correction. Open shells are unrestricted, and so is a singlet where that lowers it. Each species has the spin that is lowest in ωB97M-V, which is the main method, and a saddle has the molecule's. ωB97M(2) is a double hybrid, which can fail badly for a partly filled d shell.", "CCSD(T)": "On restricted Hartree–Fock orbitals, in x2c-TZVPPall, plus MP2's change on going to x2c-QZVPPall with added diffuse functions. Hf to Hg instead have cc-pwCVTZ-PP and cc-pwCVQZ-PP, with core potentials. The valence is correlated, with any shells just under it. It isn't extrapolated to a complete basis.", "plane_waves": "Four functionals that are used on metals' surfaces are shown for comparison, and enter no rate. They are PAW single points on the same structures and spins, with 10 Å or more between periodic images, and cutoffs centred on 510 or 570 eV. RPBE has no dispersion, and optB88-vdW is close kin to rev-vdW-DF2, so their agreement shows little.", "thermal_terms": "An ideal gas of rigid rotors with unscaled harmonic vibrations, in one conformer. The entropy of modes under about 100 cm⁻¹ is damped by Grimme's formula. All the methods share these terms, and the spin–orbit shift.", "charges_and_bond_orders": "Intrinsic charges come from the DFT code's own form of intrinsic atomic orbitals, and bond orders are Wiberg–Mayer indices in similar orbitals.", "rates": "A channel with a saddle has transition-state theory's rate, with no tunnelling. One without is a rough ceiling, as no path was calculated: the equilibrium constant, times the rate at which its products would rejoin at every collision of hard spheres 5 Å across. That ceiling and kT/h cap every channel. A barrier to rejoining, a change of spin or the need to line up can make the real rate lower by powers of ten. Each is then slowed to 100 Pa of N2 by Lindemann and Hinshelwood's formula, with strong collisions and harmonic states. They're forward rates alone, and an error of 10 kJ/mol changes one 8-fold at 300 °C. The shared entropies' error can be tenfold too, and isn't in the spread."}, "check_against_measurements": "On 30 measured transition metals' bond enthalpies (nearly all to F, Cl or methyl, and none of them to Zr or Hf), ωB97M-V is off by a mean of 18 kJ/mol (4.8%), and passes the marks that were set beforehand. Those had too few cases like this molecule's fastest channel to check it. Against 5 measured rates of silanes' and aluminium alkyls' eliminations at high pressure, the rates were off by a mean factor of 18.1 in ωB97M-V, 19.8 in PBE0-D3(BJ) and 86.0 in r²SCAN-D4. As free-energy barriers, in ωB97M-V, 8 differences between them of over 0.2 eV (0.68 on average) were 29% off, and 100% had the right sign. So ωB97M-V missed our pass mark (tenfold, with differences under 50% off and 85% right in sign). No transition metal's rate was checked, nor the slowing at low pressure.", "searched": {"starts_of_the_molecule": 34, "channels_ranked_by_the_learned_potential": 2, "saddles_sought": 0, "saddles_that_it_found": 0}, "doubts": ["Some of these results are doubtful; see the notes after them."], "channels": [{"reaction": "PtF5 → PtF4 + F", "how": "a ligand leaves the metal", "products_less_the_molecule": {"enthalpy_at_298_K_kJ_per_mol": {"ωB97M-V": 125.5, "PBE0-D3(BJ)": 127.1, "r²SCAN-D4": 153.7, "ωB97M(2)": 134.4, "CCSD(T)": 126.9}, "agreement": "They agree on its sign, and span 28 kJ/mol, or 22% of ωB97M-V's.", "the_same_in_plane_waves": {"rev-vdW-DF2": 176.5, "r²SCAN+rVV10": 156.6, "optB88-vdW": 171.1, "RPBE": 141.3}, "spin–orbit_shift_within_those_kJ_per_mol (self-consistent two-component PBE0's)": 1.8, "PBE0-D3(BJ)_entropy_at_298_K_and_1_bar_J_per_mol_K": 130}, "ceiling_on_the_forward_rate_at_300_°C": {"log10_per_s_in_100_Pa_of_N2": {"ωB97M-V": 2.4, "PBE0-D3(BJ)": 2.3, "r²SCAN-D4": 0.6, "ωB97M(2)": 1.8, "CCSD(T)": 2.3}, "in_ωB97M-V": {"at_high_pressure": {"log10_per_s": 5.3, "Arrhenius_energy_kJ_per_mol": 125, "log10_of_the_prefactor_per_s": 16.7}, "log10_of_the_share_of_10_Pa_of_this_reactant_that_this_step_alone_would_split_at_equilibrium": -0.4}}}], "these_channels_together": {"conditions": "10 Pa of the vapour in 100 Pa of N2. In ωB97M-V at 300 °C the fastest is PtF5 → PtF4 + F, which has only a ceiling. It's for single molecules, with no oligomer counted.", "fastest_of_them_at_300_°C": "the same in every method", "log10_of_the_ceiling_on_the_forward_rate_per_s": {"100 °C": {"ωB97M-V": -2.6, "PBE0-D3(BJ)": -2.7, "r²SCAN-D4": -5.7, "ωB97M(2)": -3.5, "CCSD(T)": -2.7}, "200 °C": {"ωB97M-V": 0.5, "PBE0-D3(BJ)": 0.4, "r²SCAN-D4": -1.8, "ωB97M(2)": -0.2, "CCSD(T)": 0.4}, "300 °C": {"ωB97M-V": 2.4, "PBE0-D3(BJ)": 2.3, "r²SCAN-D4": 0.6, "ωB97M(2)": 1.8, "CCSD(T)": 2.3}, "400 °C": {"ωB97M-V": 3.6, "PBE0-D3(BJ)": 3.5, "r²SCAN-D4": 2.2, "ωB97M(2)": 3.2, "CCSD(T)": 3.5}}, "spread_across_methods_in_powers_of_ten": {"100 °C": 3.2, "200 °C": 2.3, "300 °C": 1.8, "400 °C": 1.4}, "°C_at_which_the_ceiling_on_the_forward_rate_reaches_0.01_per_s": {"ωB97M-V": 115, "PBE0-D3(BJ)": 120, "r²SCAN-D4": 195, "ωB97M(2)": 140, "CCSD(T)": 120}, "°C_at_which_PtF5 → PtF4 + F_alone_would_split_1%_of_10_Pa_of_its_reactant_at_equilibrium": {"ωB97M-V": 170, "PBE0-D3(BJ)": 175, "r²SCAN-D4": 270, "ωB97M(2)": 200, "CCSD(T)": 175}}, "species": [{"species": "PtF5", "spin_in_ωB97M-V": "doublet", "spins_relaxed_in_DFT": ["doublet", "quartet", "sextet"], "in_PBE0-D3(BJ)": {"ligands": [{"ligand": "F", "count": 4, "distances_Å": {"Pt–F": [1.855]}, "summed_bond_order": 0.6, "intrinsic_charge_e": -0.47}, {"ligand": "F", "count": 1, "distances_Å": {"Pt–F": [1.841]}, "summed_bond_order": 0.8, "intrinsic_charge_e": -0.33}], "centre's_charge_e": {"intrinsic": 2.2, "Bader": 2.3}, "dipole_moment_D": 1.6, "highest_filled_level_eV": -10.71, "orbital_gap_eV": 3.07, "zero_point_energy_kJ_per_mol": 29.4, "entropy_at_298_K_J_per_mol_K": 359, "atoms_Å": "Pt 0.000 0.000 0.000; F 0.596 1.259 -1.226; F -0.746 1.356 1.024; F -0.477 -1.238 1.297; F 0.865 -1.336 -0.954; F -1.570 -0.261 -0.925"}}, {"species": "PtF4", "spin_in_ωB97M-V": "triplet", "spins_relaxed_in_DFT": ["singlet", "triplet", "quintet"], "other_low_spins'_electronic_energies_over_it_kJ_per_mol": {"broken-symmetry singlet": {"ωB97M-V": 26.3, "PBE0-D3(BJ)": 23.6, "r²SCAN-D4": 18.8, "ωB97M(2)": 22.5}}, "in_PBE0-D3(BJ)": {"ligands": [{"ligand": "F", "count": 2, "distances_Å": {"Pt–F": [1.865]}, "summed_bond_order": 0.6, "intrinsic_charge_e": -0.51}, {"ligand": "F", "count": 2, "distances_Å": {"Pt–F": [1.811]}, "summed_bond_order": 0.76, "intrinsic_charge_e": -0.4}], "centre's_charge_e": {"intrinsic": 1.81, "Bader": 1.94}, "atoms_Å": "Pt 0.000 0.000 0.000; F -1.271 -0.084 -1.363; F -0.574 -1.596 0.634; F 0.575 1.596 -0.635; F 1.271 0.084 1.363"}}, {"species": "F", "spin_in_ωB97M-V": "doublet"}], "relaxed_again_in_plane_waves": {"method": "From the same search, relaxed in rev-vdW-DF2 with the spin held, and with vibrations by finite differences. Its entropy is harmonic, at 1 bar, with softer modes raised to 50 cm⁻¹.", "species": [{"species": "PtF5", "in_rev-vdW-DF2": {"spin": "doublet", "entropy_at_298_K_J_per_mol_K": 378, "wavenumbers_cm⁻¹_(imaginary_as_negative)": "41 42 191 229 229 246 251 600 627 648 649 661"}, "other_low_spins'_electronic_energies_over_it_kJ_per_mol": {"quartet": {"rev-vdW-DF2": 40.0, "r²SCAN+rVV10": 43.1, "optB88-vdW": 39.8, "RPBE": 35.8}}}]}, "notes_on_the_results": {"doubts": ["The DFT code warned of PtF4 in CCSD(T) (reference not lowest), so that method's value is less sure.", "PtF4 has a degenerate ground state, whose spin–orbit lowering (about 20 kJ/mol to first order) is treated only roughly, and may be off by half or more. Every method shares that error."]}, "run_times": ["search over shapes, conformers and spins, with the learned potential OrbMol-v2, 2 runs (5 to 6 atoms): 30 to 33 s each on 4 vCPUs (AMD EPYC, Intel Xeon).", "rev-vdW-DF2 relaxations and vibrations in plane waves, in the DFT code (6 atoms): 3,054 s on 8 vCPUs (AMD EPYC).", "single points in four functionals in plane waves, in the DFT code, 5 runs (1 to 6 atoms): 52 to 277 s each on 8 vCPUs (AMD EPYC).", "PBE0-D3(BJ) relaxations and vibrations, in the DFT code, 3 runs (1 to 6 atoms): 5 to 6,771 s each on 4 vCPUs (AMD EPYC).", "single points in four functionals, with PBE0's charges and bond orders, in the DFT code, 4 runs (1 to 6 atoms): 7 to 290 s each on 4 vCPUs (AMD EPYC).", "survey of the ways to fall apart, with the learned potential OrbMol-v2 (6 atoms): 29 s on 4 vCPUs (AMD EPYC).", "PBE0 single points without and with spin–orbit coupling, in the DFT code, 3 runs (2 to 6 atoms): 4 to 47 s each on 4 vCPUs (AMD EPYC).", "CCSD(T) in a triple-zeta basis, and MP2 in a quadruple-zeta one, in the DFT code (6 atoms): 604 s on 16 vCPUs (AMD EPYC).", "CCSD(T) in a triple-zeta basis, and MP2 in a quadruple-zeta one, in the DFT code, 2 runs (5 atoms): 688 to 755 s each on 8 vCPUs (AMD EPYC).", "CCSD(T) in a triple-zeta basis, and MP2 in a quadruple-zeta one, in the DFT code (1 atoms): 4 s on 4 vCPUs (AMD EPYC)."]}